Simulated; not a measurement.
{"material": "amorphous SiO₂/largely crystalline HfO₂ with an oxide layer of 75% Ba and 25% Dy", "family": "dipole layers between amorphous silica and largely crystalline hafnia", "design": {"dopant": "Ba", "codopant": "Dy", "share": 25}, "added_cations_1e14_per_cm2": {"Ba": 5.44, "Dy": 1.81}, "method": "Learned potentials made this structure. NEP89 quenched the two films, and PET-MAD relaxed them, and then, with every mass set to 25 u, melted the middle of the stack at 5000 K, held it at 3200 K for 4.5 ps, cooled it to 1400 K in 9 ps and then to 100 K, and relaxed it. r²SCAN in our DFT code at 500 eV (PAW, Γ point, dipole correction) then relaxed it for up to 12 steps, towards 0.12 eV/Å. Atoms tagged 0 stayed where the potentials put them, and those tagged 2 moved as one body. The undoped stacks' and crystalline oxides' values were calculated beforehand in our DFT code, with the same PAW files. A threshold shift is the vacuum step of a blank, which is the same stack with a layer of HfO₂, less this stack's. The learned potential is poor for open 4f shells, so it melted Y in place of Dy, and only the DFT relaxation tells the two apart. There Dy is trivalent, with its 4f electrons held in the core, so their levels are left out of the gap.", "check_against_measurements": "This method missed its check: for six elements, differences between mean shifts were 0.32 V off, where 0.25 was allowed and predicting no change gives 0.44. That supports a large change's direction, and not its size. The other quantities are unchecked. No measured shift was compared for Ba. Measured with Dy alone, in other stacks: about −0.25 V from a 1 nm cap, of which an unknown share reached the interface (Van Elshocht et al., Journal of Vacuum Science and Technology B 27, 209, 2009).", "limits": "There is no silicon channel, gate metal or fixed charge, and the layer was put at the interface by hand. The potentials have no explicit long-range electrostatics. PET-MAD's energies favour large dipoles more than r²SCAN's do, so it probably exaggerates differences between layers. The slab's free faces can set its gap. The melt's height is fixed by an assumed volume for each oxide, which the added thickness mostly repeats.", "note": "This is one small glass. Its step scatters from glass to glass by 0.6 to 1.2 V, depending on the layer, so only the mean of many is a prediction. A state's shares are as our DFT code divides it among the atoms, and another division would give other shares.", "caution": "Some of these results are doubtful; see the notes after them.", "zero_of_the_shifts": "The blank only adds HfO₂ to HfO₂, which should shift nothing, yet its vacuum step lies 0.26 ± 0.05 V from that of the stack with no layer, for an unknown cause. So the zero of these shifts is unsure by about that much, and those from the blank were mostly more negative than the measured ones.", "threshold_shift_of_all_cells_V": {"mean": -1.202, "standard_error": 0.08, "cells": 128, "mean_from_the_stack_with_no_layer": -0.937}, "r2SCAN": {"vacuum_step_hafnia_less_silica_eV": 0.704, "slab_gap_eV": 3.224, "highest_filled_state_shares": {"O": 0.94, "Si": 0.0, "Hf": 0.05, "Dy": 0.0, "Ba": 0.0}, "lowest_empty_state_shares": {"O": 0.61, "Si": 0.39, "Hf": 0.0, "Dy": 0.0, "Ba": 0.0}, "threshold_shift_V": -1.157, "largest_force_left_eV_per_angstrom": 0.079, "dopants": {"Ba": {"effective_coordination_number": 5.66, "oxygen_bond_angstrom": 2.715, "share_of_its_oxygens_on_Si": 0.5, "share_of_its_oxygens_on_Hf": 0.54}, "Dy": {"effective_coordination_number": 5.37, "oxygen_bond_angstrom": 2.296, "share_of_its_oxygens_on_Si": 0.64, "share_of_its_oxygens_on_Hf": 0.45}}, "Si_O_Si_bridges": 42, "oxygens_on_one_Si": 12, "O_O_bonds": 0}, "structure_from_the_learned_potentials": {"cell_angstrom": [10.5, 10.5, 30.0], "elements": "O O Si Si Si O O O Si O O Si O O Si O Si O Si Si O O O O O Si O Si O O O O Si O Si Si O O Si O O O O Si O O O O O O Si O O Si O O O O O O Si O Si O Si Si O O O Si Si O O O O O O O Hf O O Hf O Hf O Hf Hf O Hf O Hf Hf O O Hf O O O Hf O O O O O O Hf O O Hf O O Hf O O Hf O Hf O Hf O Hf Hf Hf O Hf O Hf O O O Hf O O O O O O O O O Hf O O Hf O O Dy Ba Ba O Ba O O Ba O Dy O Ba O O Ba", "tags": "11100011100110011011101000011110000000100010011110101111001111101011100022111121112122111221121122212221122111211111211112212211121212112211111211111111111111111", "positions_angstrom": [[8.775, 0.078, 11.283], [8.493, 2.457, 10.078], [0.109, 5.981, 10.996], [5.177, 0.056, 7.016], [10.236, 8.836, 7.402], [8.065, 0.122, 8.715], [2.086, 0.167, 12.624], [7.347, 3.444, 12.108], [7.258, 10.14, 11.748], [1.141, 4.42, 7.795], [4.697, 5.555, 5.835], [1.734, 5.751, 13.766], [9.931, 2.692, 12.381], [2.021, 5.082, 5.43], [1.091, 3.98, 6.229], [9.57, 4.749, 10.82], [1.951, 0.318, 14.342], [6.965, 6.523, 6.978], [8.948, 0.92, 9.894], [4.785, 4.118, 9.499], [1.078, 6.182, 9.685], [5.476, 10.496, 8.579], [7.986, 6.85, 9.332], [4.266, 1.364, 6.616], [8.49, 2.088, 6.986], [3.159, 6.142, 5.961], [2.283, 10.496, 5.645], [5.134, 0.944, 9.876], [1.111, 5.768, 12.236], [0.076, 1.11, 9.675], [9.691, 7.343, 11.261], [9.384, 10.019, 6.606], [2.674, 8.983, 6.159], [4.204, 9.258, 6.736], [2.622, 1.268, 6.629], [8.585, 3.684, 6.642], [8.774, 4.814, 7.822], [2.877, 6.382, 7.548], [1.06, 10.44, 9.158], [6.706, 0.15, 6.409], [2.934, 7.616, 5.277], [1.292, 8.655, 6.99], [1.925, 9.604, 10.224], [8.154, 0.487, 7.137], [1.854, 2.555, 6.05], [6.282, 0.652, 10.962], [3.188, 4.557, 9.446], [7.182, 8.603, 11.134], [5.316, 4.678, 10.935], [9.471, 7.399, 7.209], [5.823, 3.976, 12.369], [7.084, 4.106, 6.051], [7.439, 6.217, 11.864], [8.855, 3.356, 11.419], [4.997, 2.51, 9.476], [7.395, 7.295, 14.188], [10.009, 3.853, 5.796], [5.543, 4.683, 8.199], [7.11, 10.085, 13.314], [4.614, 3.121, 12.949], [8.08, 7.285, 10.853], [8.884, 5.052, 13.952], [2.984, 9.954, 11.445], [2.164, 1.002, 8.188], [7.636, 5.87, 13.498], [2.068, 5.464, 8.611], [1.686, 4.217, 14.275], [3.756, 0.709, 10.712], [3.32, 6.169, 13.696], [8.352, 6.4, 7.841], [6.032, 5.204, 6.725], [10.206, 9.215, 8.982], [9.444, 3.323, 23.078], [1.938, 10.184, 22.46], [2.634, 10.471, 19.355], [7.655, 1.291, 17.599], [0.377, 0.422, 14.663], [5.141, 1.149, 18.292], [3.38, 8.584, 22.908], [7.142, 2.965, 19.591], [10.126, 5.272, 20.879], [0.824, 0.034, 20.611], [10.022, 8.668, 24.723], [5.819, 3.559, 21.518], [1.968, 1.589, 24.385], [3.149, 1.547, 22.722], [2.966, 7.539, 15.642], [5.071, 5.666, 21.831], [6.592, 10.081, 18.43], [4.197, 3.366, 22.874], [8.755, 1.405, 22.874], [3.589, 1.974, 19.318], [7.547, 0.218, 20.243], [6.879, 4.74, 23.619], [5.986, 0.025, 21.79], [2.629, 9.474, 14.892], [9.834, 7.018, 22.837], [7.281, 7.73, 24.65], [6.006, 6.604, 23.698], [9.78, 3.41, 19.067], [9.949, 10.159, 22.583], [1.573, 3.54, 22.585], [2.049, 8.635, 24.538], [6.883, 1.982, 22.293], [5.833, 2.674, 15.639], [0.695, 6.91, 24.298], [1.792, 6.799, 22.6], [4.094, 3.397, 17.474], [5.891, 7.13, 20.632], [4.514, 6.69, 19.116], [1.961, 5.015, 24.608], [6.149, 2.866, 17.567], [4.592, 3.766, 19.86], [10.32, 0.397, 18.887], [8.771, 1.614, 19.299], [7.823, 8.968, 17.416], [8.788, 5.227, 22.839], [4.69, 1.468, 21.049], [0.871, 3.537, 20.534], [7.589, 4.591, 21.266], [1.111, 6.767, 20.654], [3.092, 5.16, 22.899], [0.58, 3.372, 24.279], [7.374, 6.609, 19.406], [8.451, 8.527, 23.245], [9.964, 1.407, 24.566], [3.607, 8.724, 18.928], [2.416, 5.066, 20.857], [9.954, 1.721, 21.118], [7.448, 10.32, 23.242], [3.261, 5.08, 18.604], [9.985, 5.198, 24.619], [0.368, 8.592, 20.263], [5.465, 8.375, 22.461], [7.482, 7.039, 22.156], [3.067, 8.111, 20.924], [4.01, 6.751, 23.96], [4.376, 0.008, 23.146], [1.13, 6.931, 14.728], [7.371, 4.508, 17.539], [8.228, 4.735, 19.39], [2.032, 3.338, 18.914], [5.56, 9.158, 20.087], [0.756, 10.257, 24.172], [2.092, 1.802, 20.929], [4.808, 7.963, 14.99], [5.127, 7.337, 13.044], [10.321, 8.606, 17.745], [6.427, 6.875, 16.792], [2.424, 8.297, 17.398], [2.069, 2.819, 11.927], [2.851, 1.625, 14.716], [1.522, 6.231, 18.806], [9.686, 2.896, 14.937], [3.48, 5.745, 16.586], [3.84, 3.638, 15.207], [6.082, 5.156, 13.547], [5.234, 0.138, 15.112], [5.037, 9.12, 17.556], [3.946, 8.796, 11.92], [9.598, 8.884, 13.744]]}, "structure_after_r2SCAN": {"cell_angstrom": [10.5, 10.5, 30.0], "elements": "O O Si Si Si O O O Si O O Si O O Si O Si O Si Si O O O O O Si O Si O O O O Si O Si Si O O Si O O O O Si O O O O O O Si O O Si O O O O O O Si O Si O Si Si O O O Si Si O O O O O O O Hf O O Hf O Hf O Hf Hf O Hf O Hf Hf O O Hf O O O Hf O O O O O O Hf O O Hf O O Hf O O Hf O Hf O Hf O Hf Hf Hf O Hf O Hf O O O Hf O O O O O O O O O Hf O O Hf O O Dy Ba Ba O Ba O O Ba O Dy O Ba O O Ba", "tags": "11100011100110011011101000011110000000100010011110101111001111101011100022111121112122111221121122212221122111211111211112212211121212112211111211111111111111111", "positions_angstrom": [[8.792, 0.077, 11.248], [8.525, 2.472, 10.043], [0.129, 5.993, 10.984], [5.177, 0.056, 7.016], [10.236, 8.836, 7.402], [8.065, 0.122, 8.715], [2.148, 0.194, 12.621], [7.39, 3.441, 12.03], [7.285, 10.151, 11.717], [1.141, 4.42, 7.795], [4.697, 5.555, 5.835], [1.885, 5.801, 13.666], [9.978, 2.677, 12.354], [2.021, 5.082, 5.43], [1.091, 3.98, 6.229], [9.625, 4.74, 10.775], [2.018, 0.399, 14.33], [6.965, 6.523, 6.978], [8.959, 0.934, 9.879], [4.782, 4.113, 9.488], [1.085, 6.21, 9.656], [5.476, 10.496, 8.579], [7.991, 6.925, 9.297], [4.266, 1.364, 6.616], [8.49, 2.088, 6.986], [3.159, 6.142, 5.961], [2.283, 10.496, 5.645], [5.138, 0.957, 9.868], [1.156, 5.767, 12.19], [0.078, 1.121, 9.632], [9.707, 7.343, 11.248], [9.384, 10.019, 6.606], [2.674, 8.983, 6.159], [4.204, 9.258, 6.736], [2.622, 1.268, 6.629], [8.585, 3.684, 6.642], [8.774, 4.814, 7.822], [2.877, 6.382, 7.548], [1.055, 10.438, 9.16], [6.706, 0.15, 6.409], [2.934, 7.616, 5.277], [1.292, 8.655, 6.99], [1.928, 9.619, 10.22], [8.154, 0.487, 7.137], [1.854, 2.555, 6.05], [6.287, 0.647, 10.939], [3.187, 4.545, 9.424], [7.176, 8.594, 11.156], [5.334, 4.69, 10.894], [9.471, 7.399, 7.209], [5.882, 3.963, 12.299], [7.084, 4.106, 6.051], [7.432, 6.167, 11.723], [8.913, 3.357, 11.398], [5.028, 2.514, 9.434], [7.454, 7.299, 13.971], [10.009, 3.853, 5.796], [5.543, 4.683, 8.199], [7.131, 10.133, 13.279], [4.678, 3.09, 12.845], [8.118, 7.306, 10.832], [8.974, 5.073, 13.772], [3.003, 9.994, 11.418], [2.164, 1.002, 8.188], [7.693, 5.845, 13.351], [2.068, 5.464, 8.611], [1.919, 4.271, 14.183], [3.746, 0.758, 10.671], [3.445, 6.275, 13.46], [8.352, 6.4, 7.841], [6.032, 5.204, 6.725], [10.206, 9.215, 8.982], [10.067, 3.494, 22.699], [2.561, 10.354, 22.08], [3.23, 10.644, 18.968], [8.289, 1.47, 17.191], [0.466, 0.604, 14.679], [5.766, 1.26, 17.923], [4.003, 8.755, 22.528], [7.695, 3.131, 19.186], [10.698, 5.412, 20.573], [1.432, 0.216, 20.255], [10.645, 8.838, 24.343], [6.432, 3.722, 21.149], [2.591, 1.76, 24.005], [3.772, 1.718, 22.342], [3.222, 7.555, 15.427], [5.685, 5.837, 21.471], [7.246, 10.219, 17.98], [4.82, 3.536, 22.495], [9.378, 1.575, 22.494], [4.196, 2.125, 18.962], [8.174, 0.35, 19.808], [7.502, 4.91, 23.239], [6.606, 0.182, 21.412], [2.586, 9.52, 14.935], [10.458, 7.188, 22.458], [7.904, 7.901, 24.27], [6.629, 6.774, 23.318], [10.347, 3.598, 18.686], [10.572, 10.329, 22.204], [2.196, 3.71, 22.205], [2.672, 8.806, 24.159], [7.511, 2.132, 21.871], [6.234, 2.752, 15.275], [1.318, 7.081, 23.918], [2.415, 6.97, 22.22], [4.661, 3.494, 17.209], [6.504, 7.285, 20.273], [5.093, 6.826, 18.768], [2.584, 5.185, 24.228], [6.708, 2.977, 17.147], [5.121, 3.929, 19.567], [10.926, 0.608, 18.526], [9.357, 1.793, 18.94], [8.418, 9.144, 16.782], [9.411, 5.398, 22.46], [5.298, 1.604, 20.669], [1.441, 3.694, 20.176], [8.182, 4.77, 20.86], [1.625, 6.911, 20.31], [3.715, 5.331, 22.519], [1.203, 3.543, 23.899], [7.949, 6.773, 18.979], [9.074, 8.698, 22.865], [10.587, 1.578, 24.187], [4.256, 8.92, 18.646], [2.997, 5.255, 20.479], [10.549, 1.909, 20.735], [8.071, 10.491, 22.863], [3.771, 5.224, 18.341], [10.608, 5.368, 24.24], [1.008, 8.775, 19.876], [6.088, 8.546, 22.081], [8.109, 7.219, 21.76], [3.732, 8.298, 20.568], [4.633, 6.921, 23.58], [4.999, 0.179, 22.766], [1.317, 6.922, 14.7], [7.95, 4.613, 17.099], [8.781, 4.891, 18.978], [2.591, 3.463, 18.562], [6.23, 9.299, 19.683], [1.379, 10.428, 23.793], [2.692, 1.97, 20.564], [4.968, 8.104, 14.717], [5.276, 7.385, 12.801], [11.002, 8.902, 17.332], [6.761, 6.965, 16.515], [3.044, 8.296, 17.247], [2.074, 2.846, 11.931], [2.982, 1.674, 14.658], [1.956, 6.268, 18.485], [9.897, 3.077, 15.015], [3.876, 5.764, 16.274], [4.117, 3.728, 15.03], [6.13, 5.147, 13.469], [5.262, 0.241, 14.972], [5.651, 9.278, 17.198], [4.015, 8.855, 11.814], [9.375, 9.109, 14.127]]}, "notes_on_the_results": {"known_limit": "Where our DFT code holds a lanthanide's 4f shell in the core, it uses pslibrary's PAW files with an added f projector. That projector was set by agreement with VASP, so a repeat in VASP isn't wholly independent. "}, "run_times": ["melt and quench of 2 cells with the learned potential PET-MAD, 64 runs (161 atoms): 2,192 to 5,043 s each on 4 vCPUs (AMD EPYC, Intel Xeon).", "r²SCAN relaxation in our DFT code, 128 runs (161 atoms): 113 to 1,314 s each on 16 vCPUs (AMD EPYC, Intel Xeon).", "HSE06 single point in our DFT code, 4 runs (161 atoms): 537 to 1,134 s each on 16 vCPUs (AMD EPYC, Intel Xeon)."]}